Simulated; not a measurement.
{"formula": "RbLiPbBr4", "space_group": "P2_1/m", "property": "relaxed structure and formation energy", "method": {"name": "r²SCAN+rVV10", "program": "dft"}, "notes": ["A learned potential took the relaxation's first steps, and DFT finished it. No distortion of lower symmetry was looked for, except any that an order of spins or orbitals brings, so the crystal may be unstable against one.", "The values with spin–orbit coupling rest on a further run, with no atom moved. All the others leave it out. In our tests on four compounds of Pb, formation energies lay 0.12 eV per atom below measured enthalpies on average without the coupling, and 0.03 below with it.", "The hull is built from a list of measured and predicted phases of these elements, in the same method. Most of those were relaxed by a learned potential and then loosely by DFT, which in a few left the potential's cell as it was.", "Without spin–orbit coupling, which lowers free atoms of Tl, Pb, Bi and Po, the cohesive energy is too high.", "A label such as Br1 counts that element's sites, in the structure's order.", "The formation energy is relative to bcc Rb, bcc Li, fcc Pb and solid Br₂.", "Our list of phases has no other structure of this formula, so none was compared.", "Without spin–orbit coupling, the gap in r²SCAN+rVV10 of a halide of Tl or Pb is typically about 10% too narrow.", "With spin–orbit coupling a gap in r²SCAN+rVV10 is usually too narrow, so it needn't be nearer the real one than the gap without."], "values": {"formation_energy_eV_per_atom": -1.503, "energy_above_hull_meV_per_atom": 34, "cohesive_energy_eV_per_atom": 3.14, "band_gap_eV": 3.79, "gap_is_direct": false, "least_direct_gap_eV": 3.85, "density_g_per_cm3": 4.68, "volume_Å3_per_atom": 31.42, "magnetic_order": "none", "formation_energy_with_spin_orbit_eV_per_atom": -1.46, "band_gap_with_spin_orbit_eV": 3.14, "least_direct_gap_with_spin_orbit_eV": 3.19, "dimensions_of_bonding": 3, "is_polar": false, "nearest_neighbours_Å": {"Li–Br": 2.43, "Pb–Br": 3.0, "Rb–Br": 3.29}, "neighbours": {"Rb": "8 Br at 3.29 to 3.81 Å [1 more Br at 4.41 Å]", "Li": "4 Br (1 at 2.43, 1 at 2.44 and 2 at 2.46 Å) [LiBr₄ tetrahedron, angles 98 to 114°]", "Pb": "6 Br at 3.00 to 3.14 Å [PbBr₆ trigonal prism]", "Br1": "1 Li at 2.44 Å, 1 Pb at 3.05 Å and 3 Rb (1 at 3.41 and 2 at 3.81 Å)", "Br2": "1 Li at 2.43 Å, 1 Pb at 3.00 Å and 1 Rb at 3.29 Å", "Br3": "1 Li at 2.46 Å, 2 Pb at 3.09 and 3.14 Å and 2 Rb at 3.51 and 3.62 Å"}, "shortest_distances_of_other_pairs_Å": {"Li–Pb": 3.61, "Rb–Li": 3.9}, "lowest_mixture_of_other_formulas": [{"formula": "RbPb2Br5", "space_group": "I4/mcm", "share_of_atoms": 0.49, "formation_energy_eV_per_atom": -1.324, "structure_is_from": "the Materials Project"}, {"formula": "LiBr", "space_group": "Fm-3m", "share_of_atoms": 0.286, "formation_energy_eV_per_atom": -1.736, "structure_is_from": "the Materials Project"}, {"formula": "Rb4PbBr6", "space_group": "R-3c", "share_of_atoms": 0.225, "formation_energy_eV_per_atom": -1.75, "structure_is_from": "the Materials Project"}], "energy_above_that_mixture_meV_per_atom": 34}, "structure": {"cell": {"a": 6.964, "b": 7.247, "c": 9.237, "beta": 109.35}, "sites": [["Rb", "2e", 0.251, 0.25, 0.4401], ["Li", "2e", 0.7218, 0.25, 0.8155], ["Pb", "2e", 0.2707, 0.25, 0.9448], ["Br", "2e", 0.9198, 0.25, 0.6415], ["Br", "2e", 0.9374, 0.25, 0.0836], ["Br", "4f", 0.4782, 0.5071, 0.7747]], "relaxed_in": "r²SCAN+rVV10", "before_relaxation": {"source": "a calculated one from the Alexandria database", "space_group": "P2_1/m", "cell": {"a": 7.211, "b": 7.565, "c": 9.394, "beta": 108.53}, "sites": [["Rb", "2e", 0.2458, 0.25, 0.4421], ["Li", "2e", 0.7326, 0.25, 0.8236], ["Pb", "2e", 0.2785, 0.25, 0.9506], ["Br", "2e", 0.9389, 0.25, 0.6558], ["Br", "2e", 0.956, 0.25, 0.0848], ["Br", "4f", 0.4923, 0.5021, 0.7813]]}}, "notes_on_the_results": {"notes": ["Through its 4 Br, Li shares edges with 2 Pb, and corners with 2 Pb. Through its 6 Br, Pb shares edges with 2 Li and 2 Pb, and corners with 2 Li. That count leaves out Rb.", "No moments survive from a start with parallel spins.", "The band gap is indirect, from a point near k = (0, 0.29, 0.5) to a point near k = (0.48, 0.35, 0.01). The least direct gap lies at a point near k = (0, 0.34, 0.5). Here k is in the reciprocal axes of the conventional cell."], "on_the_method": {"known_error": "On compounds with a large volume per atom in our tests, it missed measured formation enthalpies by 0.06 eV per atom and volumes by 1.7% on average. Its competing phases and elements may have used any of our builds. Put on one zero, their energies agreed within 0.13 meV per atom in nine of ten, but about one magnetic run in fifty ended in another state."}}, "run_times": {"relaxation_and_ground_state": ["The learned potential PET-MAD, first guess at the structure, which DFT may not use (14 atoms): 13 s on 4 vCPUs (Intel Xeon).", "r²SCAN+rVV10 single point, 2 runs (14 atoms): 10 s (18 k-points) and 19 s (24 k-points, spin-polarised) on 4 vCPUs (Intel Xeon).", "r²SCAN+rVV10 single point (14 atoms, 100 k-points): 12 s on 16 vCPUs (Intel Xeon).", "r²SCAN+rVV10 relaxation (14 atoms, 24 k-points, 7 steps): 10 s on 16 vCPUs (Intel Xeon).", "r²SCAN+rVV10 single point with band energies, 2 runs (14 atoms, 24 k-points): 5 s (bands at 30 k-points) and 27 s (bands at 77 k-points) on 16 vCPUs (Intel Xeon).", "r²SCAN+rVV10+SOC single point with band energies, 2 runs (14 atoms, 18 k-points): 9 s (with a search for the band edges over many further k-points) and 13 s (bands at 17 k-points) on 16 vCPUs (Intel Xeon).", "Together these used 23 vCPU-minutes."]}}